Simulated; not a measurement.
{"formula": "CrCu4Sn", "space_group": "F-43m", "property": "Bader charges", "method": {"name": "r²SCAN, with Bader's analysis of the density", "program": "our DFT code", "known_error": "In our tests on over 100 crystals, our DFT code's and VASP's mean charges of an element differed by 0.01 e in the median, and by about 0.3 e at most, in perchlorates, where our DFT code's match a calculation with all the electrons."}, "notes": ["A Bader charge is not an oxidation state: in a salt it's usually smaller, and in an alloy it also counts how the atoms share the space.", "Our own script averages the atoms' charges, and gives any maximum of the density on a bond between two like atoms of a non-metal or metalloid to those atoms.", "Electrons between the atoms, as in an electride, count as an atom's unless the density has a maximum there.", "The values leave out spin–orbit coupling.", "The remaining notes are on the crystal's structure and ground state.", "r²SCAN puts the magnetic metals Cr, Fe and Co too low in energy beside many of their compounds, so one that has been made can seem unstable, most of all where that element is among its competing phases. r²SCAN puts grey tin, the reference for Sn, about 0.1 eV per atom too far below white tin, the metal (against the real difference in Mehl et al., arXiv:2010.07168). So a metal's formation energy can be about 0.1 eV too high for each Sn atom, as our fit to measured intermetallics also finds, with a wide scatter. That changes its energy above the hull only where elemental Sn is a competing phase.", "r²SCAN can give a metal moments that are too large, or that the real one lacks, and can choose the wrong order."], "structure": {"cell": {"a": 6.921}, "sites": [["Cr", "4a", 0, 0, 0], ["Cu", "16e", 0.6256, 0.6256, 0.6256], ["Sn", "4c", 0.25, 0.25, 0.25]], "relaxed_in": "r²SCAN", "starting_structure": "a calculated one from the Alexandria database"}, "values": {"mean_charges_e": {"Cr": 0.78, "Cu": -0.22, "Sn": 0.09}, "mean_basin_volumes_Å3": {"Cr": 12.5, "Cu": 12.7, "Sn": 19.6}}, "ground_state": {"method": "r²SCAN", "program": "our DFT code", "energy_above_hull_meV_per_atom": 34, "magnetic_order": "ferromagnetic"}, "run_times": {"this_property": ["Our DFT code, r²SCAN single point with Bader charges (6 atoms, 10×10×10 k-mesh, spin-polarised): 56 s on 4 vCPUs (Intel Xeon)."]}}